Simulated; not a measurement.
{"property": "migration barrier of a dopant or an impurity", "host": "HfSiO4", "host_structure": "zircon-type", "guest": "F", "defect": "interstitial F", "charge": 1, "unpaired_electrons": 0, "choice_of_charge": "A rough first look in r²SCAN tried the charges +1 and −1. This one was taken as the lowest of those over part of the gap. It needn't be the stable one at a given Fermi level.", "definition": "The highest point of the lowest path that was found on which the guest can travel without end in at least one direction, counted from the defect's lowest form (a form is a relaxed local minimum), at a fixed charge and spin. As for diffusion in equilibrium, the path needn't pass through that form, though a guest that starts there has to get out of it first. The guest may take a host atom's site while that atom stays beside it (within 3.3 Å for the lowest form, unless the path has a lower one, and about 4.7 Å on the way, or 0.3 Å more in the larger cell). It leaves out the energy to form the defect, and any trapping at others.", "method": "Plane-wave PAW DFT in our DFT code, on the host's r²SCAN lattice, with the supercell fixed and all atoms free. Forms were relaxed from many starts and joined by climbing-image elastic bands, in r²SCAN at 420 eV, in 96 sites with one mean-value k-point. The search then went on from its low forms and hops in 324 sites with the Γ point. In all it took 151 relaxations and 146 bands in r²SCAN. r²SCAN's barrier is from single points on the deciding structures, at 520 eV with one mean-value k-point. HSE06's adds to each of those the change from r²SCAN to HSE06 in the 96-site cell, where both relaxed the forms and the bands. HSE06 had no search of its own. The barrier has no spin polarisation. Single points at 420 eV, with the searches' k-points, then tested the lowest form and the highest saddle against r²SCAN's triplet and, if that lay under 2.5 eV above, against a start with opposite spins. Warnings about magnetism can come from those. A charged cell has a uniform background, and no correction, which would nearly cancel in a barrier. There is no zero-point, thermal, spin–orbit or added dispersion term.", "known_errors": "Against measured barriers of interstitials, r²SCAN missed 13 in covalent semiconductors, mostly silicon, by 0.11 eV on average (at worst 0.75 too low); 5 of H, Li and He in TiO₂, SnO₂ and In₂O₃ by 0.42 eV on average (at worst 1.15 too low); and 10 loosely measured ones, most in nitrides, by 0.43 eV on average (at worst 1.15 too low). HSE06 did about as well. None was of a halogen or in HfO₂, ZrO₂ or Al₂O₃, and a measured barrier can include trapping or be along a harder direction. The search can miss a lower form or path. A second one, with other random starts and twice the effort, moved 3 of 97 barriers by over 0.1 eV. VASP, on the same structures, came within 0.02 eV of 18 r²SCAN barriers of closed-shell defects in hosts with a gap, on average, and 0.11 at worst.", "migration_barrier_eV": {"r2SCAN": 1.71, "HSE06": 2.27}, "r2SCAN_barrier_is_for_travel": "along [1 0 0]", "directions": {"about": "These are r²SCAN's as relaxed, and those by extent count from form A. Directions and planes are in the conventional cell, and stand for their equivalents, which together may span more dimensions than one path does. All but the lowest had a lighter search, and so are upper bounds.", "r2SCAN_barriers_by_extent_of_travel_eV": {"along [1 0 0]": 1.7, "in all three dimensions": 1.85}, "if_it_never_rests_on_a_host_site": {"r2SCAN_barrier_eV": 1.03, "from_a_form_whose_r2SCAN_energy_is_eV": 0.82, "which_is": "F 0.8 Å from a site of O, with a displaced O atom 2.0 Å from it. Nearest to the guest are 1 Si at 1.77 Å and 1 O at 2.04 Å."}}, "path": {"about": "Structures and energies here are r²SCAN's as relaxed, before the final single points, and energies count from form A. A letter stands for all of a form's copies by symmetry, and a hop may be taken either way. Up to five of the lowest forms are listed, with those on the path. Other atoms than those named may lie well off their sites.", "forms": {"A": {"r2SCAN_energy_eV": 0.0, "is": "F 0.5 Å from a site of O, with a displaced O atom 2.3 Å from it. Nearest to the guest are 1 Si at 1.62 Å."}, "B": {"r2SCAN_energy_eV": 0.05, "is": "F 0.3 Å from a site of O, with a displaced O atom 2.5 Å from it. Nearest to the guest are 1 Si at 1.66 Å."}, "C": {"r2SCAN_energy_eV": 0.11, "is": "F on a site of O, with a displaced O atom 2.4 Å from it. Nearest to the guest are 1 Si at 1.72 Å."}, "D": {"r2SCAN_energy_eV": 0.24, "is": "F on a site of O, with a displaced O atom 3.3 Å from it. Nearest to the guest are 1 Si at 1.68 Å."}, "E": {"r2SCAN_energy_eV": 0.26, "is": "F on a site of O, with a displaced O atom 2.7 Å from it. Nearest to the guest are 1 Si at 1.67 Å."}, "F": {"r2SCAN_energy_eV": 0.28, "is": "F on a site of O, with a displaced O atom 2.6 Å from it. Nearest to the guest are 1 Si at 1.67 Å."}, "G": {"r2SCAN_energy_eV": 0.28, "is": "F on a site of O, with a displaced O atom 3.7 Å from it. Nearest to the guest are 1 Si at 1.67 Å."}, "H": {"r2SCAN_energy_eV": 0.28, "is": "F on a site of O, with a displaced O atom 2.6 Å from it. Nearest to the guest are 1 Si at 1.68 Å."}, "I": {"r2SCAN_energy_eV": 0.3, "is": "F on a site of O, with a displaced O atom 2.3 Å from it. Nearest to the guest are 1 Si at 1.68 Å."}, "J": {"r2SCAN_energy_eV": 0.82, "is": "F 0.8 Å from a site of O, with a displaced O atom 2.0 Å from it. Nearest to the guest are 1 Si at 1.77 Å and 1 O at 2.04 Å."}, "K": {"r2SCAN_energy_eV": 1.62, "is": "F 1.0 Å from a site of O. Nearest to the guest are 1 O at 1.53 Å."}}, "hops": [{"hop": 1, "between": ["G", "A"], "largest_moves": "O by 1.7 Å", "r2SCAN_energies_along_it_eV": [0.28, 0.7, 1.01, 0.52, 0.1, 0.0]}, {"hop": 2, "between": ["E", "G"], "largest_moves": "O by 0.7 Å and O by 0.6 Å", "r2SCAN_energies_along_it_eV": [0.26, 0.32, 0.41, 0.34, 0.28]}, {"hop": 3, "between": ["D", "E"], "largest_moves": "O by 2.5 Å", "r2SCAN_energies_along_it_eV": [0.24, 0.45, 0.79, 1.01, 1.3, 0.97, 0.71, 0.45, 0.26]}, {"hop": 4, "between": ["I", "D"], "largest_moves": "O by 1.5 Å and O by 1.3 Å", "r2SCAN_energies_along_it_eV": [0.3, 0.46, 0.73, 0.95, 0.79, 0.58, 0.34, 0.24]}, {"hop": 5, "between": ["I", "C"], "largest_moves": "O by 1.9 Å", "r2SCAN_energies_along_it_eV": [0.3, 0.27, 0.6, 1.37, 0.69, 0.26, 0.11]}, {"hop": 6, "between": ["C", "F"], "largest_moves": "O by 1.5 Å", "r2SCAN_energies_along_it_eV": [0.11, 0.41, 1.15, 0.53, 0.28]}, {"hop": 7, "between": ["F", "H"], "largest_moves": "O by 0.7 Å and O by 0.7 Å", "r2SCAN_energies_along_it_eV": [0.28, 0.36, 0.45, 0.36, 0.28]}, {"hop": 8, "between": ["J", "H"], "largest_moves": "O by 1.4 Å, O by 1.3 Å and F by 0.8 Å", "r2SCAN_energies_along_it_eV": [0.82, 1.21, 0.87, 0.58, 0.4, 0.28]}, {"hop": 9, "between": ["K", "J"], "largest_moves": "O by 0.9 Å", "r2SCAN_energies_along_it_eV": [1.62, 1.7, 1.49, 0.92, 0.82], "is_the_highest": true}, {"hop": 10, "between": ["K", "K"], "largest_moves": "F by 1.9 Å", "r2SCAN_energies_along_it_eV": [1.62, 1.66, 1.69, 1.69, 1.66, 1.62]}, {"hop": 11, "between": ["A", "A"], "largest_moves": "O by 1.1 Å and O by 0.9 Å", "r2SCAN_energies_along_it_eV": [0.0, 0.13, 0.16, 0.13, 0.0]}], "a_sequence_of_hops_that_repeats": [1, 2, 3, 4, 5, 6, 7, 8, 9, 10, 9, 8, 7, 6, 5, 4, 3, 2, 1, 11], "at_the_highest_saddle": "Nearest to the guest are 1 O at 1.68 Å."}, "r2SCAN_as_relaxed_by_sites_in_the_supercell_eV": {"96": 1.66, "324": 1.71, "96, for the larger cell's form and saddle": 1.66}, "structures": {"about": "The cells are the host's r²SCAN ones. The atoms are those within 4.5 Å of the guest, in Å from it, as r²SCAN relaxed them. The saddle needn't lie beside the lowest form.", "space_group": "I4_1/amd (141)", "conventional_cell_ang": [[6.582, 0.0, 0.0], [0.0, 6.582, 0.0], [0.0, 0.0, 5.971]], "supercell_ang": [[-9.872, 9.872, 8.957], [9.872, -9.872, 8.957], [9.872, 9.872, -8.957]], "lowest_form": ["F 0.00 0.00 0.00", "Si 0.06 1.44 -0.74", "Hf 0.10 -2.18 0.75", "O 0.51 -0.63 2.20", "O 0.06 2.44 0.51", "O -1.17 1.42 -1.76", "O 1.29 1.39 -1.74", "O -1.14 -2.08 -1.07", "O 1.28 -2.05 -1.08", "Hf 0.05 1.43 2.52", "Si 0.07 -2.02 -2.16", "O -1.96 1.26 1.94", "O -1.96 -1.97 1.28", "O -3.17 0.08 -0.21", "O 2.13 1.39 1.95", "O 2.18 -2.11 1.21", "O 0.06 -0.77 -3.18", "O 3.29 0.08 -0.19", "O -0.46 -0.70 3.29", "Si -3.19 1.29 0.88", "Si 3.34 1.31 0.87", "Hf -3.23 -2.00 -0.63", "Hf 0.07 1.31 -3.66", "Hf 3.39 -2.01 -0.64", "O -3.21 2.51 -0.19", "Hf -3.24 1.30 -2.13", "O -3.21 -0.78 -2.53", "O 0.07 -4.17 0.46", "Hf 3.38 1.30 -2.13", "O 0.07 -3.18 2.75", "O 3.37 2.51 -0.22", "O 3.35 -0.78 -2.53", "O 0.09 3.45 2.78", "Si -3.18 -1.99 2.36"], "highest_saddle": ["F 0.00 0.00 0.00", "O 0.00 -1.58 -0.58", "Si 1.40 -0.95 -1.38", "O 1.33 1.29 1.37", "Hf -2.17 -0.85 0.22", "Hf 1.31 -0.81 1.84", "O -0.81 -0.88 2.10", "O -2.11 1.24 0.65", "O 2.41 -0.84 -0.14", "O 0.04 2.46 -0.82", "O -2.03 0.35 -1.66", "O 1.24 0.32 -2.34", "Si 1.27 2.48 0.25", "Hf -2.05 2.46 -1.26", "O 1.32 -2.88 1.36", "O -2.23 -2.07 -1.71", "Si -2.06 -0.85 -2.77", "O 2.47 2.45 -0.85", "O 1.51 -2.10 -2.47", "Si -2.05 2.46 1.72", "O -2.11 -2.91 0.64", "O -0.82 2.45 2.78", "Si -2.02 -0.85 3.20", "Hf 1.25 2.45 -2.75", "O 1.26 0.38 3.66", "O 0.04 -3.85 -0.83", "O -3.26 -0.84 2.13", "O -0.81 -0.90 -3.80", "O -0.82 2.44 -3.16", "O 3.35 -0.82 2.17", "O 1.26 3.70 1.31", "O -2.04 3.67 0.65", "O -4.16 -0.82 -0.17", "Si 1.28 -4.06 0.25", "Hf 1.26 2.49 3.23", "O 1.27 -2.03 3.66"]}, "warnings_in_any_run_including_those_set_aside": {"cutoff_below_recommended": "The cutoff of 420 eV is below the recommended 500 eV.", "changed_orbitals": "An atom's p, d or f electrons moved to other orbitals or atoms between two SCF runs.", "neb_end_point": "The first end point is at least 0.025 eV higher than another geometry on the same side of the energy maximum, so the barrier from this end point is underestimated.", "barrier_in_doubt": "The path is highest at an end point, so it has no barrier, to the accuracy of force_tolerance.", "lost_moment": "An atom or the cell lost its initial magnetic moment."}, "run_times": ["a first look at one charge, with several r²SCAN relaxations side by side, in our DFT code (97 atoms): 387 s on 16 vCPUs (AMD EPYC).", "a stretch of the search, which is many r²SCAN relaxations and elastic bands, in our DFT code, 7 runs (97 to 325 atoms): 620 to 6,393 s each on 16 vCPUs (AMD EPYC).", "r²SCAN single point, in our DFT code, 2 runs (97 atoms): 20 to 28 s each on 16 vCPUs (AMD EPYC).", "r²SCAN single point, at the higher cutoff and on the finer mesh, in our DFT code, 7 runs (325 atoms): 135 to 193 s each on 16 vCPUs (AMD EPYC).", "relaxations in r²SCAN and then in HSE06, in our DFT code, 3 runs (97 atoms): 113 to 148 s each on 16 vCPUs (AMD EPYC).", "elastic bands in r²SCAN and then in HSE06, with their ends' relaxations, in our DFT code, 4 runs (97 atoms): 446 to 965 s each on 16 vCPUs (AMD EPYC).", "HSE06 single point, in our DFT code (97 atoms): 94 s on 16 vCPUs (AMD EPYC).", "r²SCAN single points that test a closed shell against spin-polarised states, in our DFT code (325 atoms): 478 s on 16 vCPUs (AMD EPYC).", "r²SCAN and HSE06 single points that test a closed shell against spin-polarised states, in our DFT code, 2 runs (97 atoms): 309 to 346 s each on 16 vCPUs (AMD EPYC)."]}